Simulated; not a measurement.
{"formula": "TiTe", "space_group": "P4/nmm", "property": "one free layer's structure and bands, and the energy to peel it off the crystal", "method": {"name": "r²SCAN+rVV10", "program": "dft", "known_error": "Layers with moments or a Hubbard U are all but untested against measurement, and in our tests of r²SCAN+rVV10 on others its exfoliation energies lay within the wide scatter of measurements for three crystals and 35% under the one measurement for a fourth, and of gapless layers only graphene has been compared, whose work function it put 0.3 eV too low."}, "notes": ["The layer's values leave out spin–orbit coupling.", "r²SCAN can give a metal moments that the real one lacks, so the layer's may be false, and so may the bands that it has with them.", "The shortest contact between the crystal's layers is Te–Te.", "The layer was relaxed with about 14 Å of vacuum between its images, keeping its symmetry, and wasn't tested for distortions or unstable vibrations. Its cell is converged to about 0.3% by its stress, with any steps made between relaxations in fixed cells.", "The space group and the ground state are the bulk crystal's, as are the sizes of the errors in the later notes, though their warnings about the method hold for the layer too."], "caution": "Some of these results are doubtful; see the notes after them.", "structure": {"free_layer": {"layer_group_in_its_standard_setting": "p4/nmm", "cell": {"a": 3.563, "b": 3.563, "gamma": 90.0}, "columns": ["element", "x", "y", "height_Å", "moment_within_its_sphere_μB"], "atoms": [["Ti", 0.5, 0.5, -0.779, 0.29], ["Ti", 0.0, 0.0, 0.779, 0.29], ["Te", 0.0, 0.0, -2.054, -0.02], ["Te", 0.5, 0.5, 2.054, -0.02]], "relaxed_in": "r²SCAN+rVV10"}, "bulk_crystal": {"origin_choice": 2, "cell": {"a": 3.571, "c": 7.094}, "sites": [["Ti", "2c", 0.25, 0.25, 0.1131], ["Te", "2c", 0.25, 0.25, 0.7137]], "relaxed_in": "r²SCAN+rVV10", "starting_structure": "a calculated one from the Open Quantum Materials Database"}}, "values": {"exfoliation_energy_meV_per_Å2": 29.1, "exfoliation_energy_meV_per_atom": 93, "layer_band_gap_eV": 0.0, "layer_states_at_fermi_level_per_eV_per_atom": 0.56, "layer_work_function_eV": 3.88, "layer_magnetic_order": "ferromagnetic", "layer_net_moment_μB_per_formula_unit": 0.3, "layer_thickness_between_outermost_nuclei_Å": 4.11, "layer_strain_when_freed_percent": -0.2, "layer_spacing_in_the_crystal_Å": 7.09, "shortest_contact_between_layers_Å": 3.95}, "ground_state": {"method": "r²SCAN+rVV10", "program": "dft", "energy_above_hull_meV_per_atom": 44, "magnetic_order": "none"}, "notes_on_the_results": {"notes": ["Unlike the crystal, the free layer has moments, from a start with parallel spins, which alone was tried.", "The remaining notes are on the crystal's structure and ground state.", "Another structure of this formula, one built by analogy with a form of ZrTe, in space group Pnma, lies 15 meV per atom below the crystal."]}, "run_times": {"this_property": ["r²SCAN+rVV10 single point, 4 runs (4 atoms): from 15 s (256 k-points, cell with vacuum) to 23 s (256 k-points, spin-polarised, cell with vacuum) on 4 vCPUs (AMD EPYC), summing to 79 s.", "r²SCAN+rVV10 single point (4 atoms, 2,560 k-points): 13 s on 16 vCPUs (AMD EPYC).", "r²SCAN+rVV10 relaxation in a fixed cell, 3 runs (4 atoms, 256 k-points, spin-polarised, cell with vacuum): from 10 s to 13 s (both of those: 4 steps) on 16 vCPUs (AMD EPYC), summing to 34 s.", "r²SCAN+rVV10 single point with band energies (4 atoms, 256 k-points, bands at 124 k-points, spin-polarised, cell with vacuum): 14 s on 16 vCPUs (AMD EPYC).", "Together these used 22 vCPU-minutes."]}}